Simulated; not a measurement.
{"formula": "Sr5Al2Sb6", "space_group": "Pnma", "property": "Mössbauer parameters", "of": {"nucleus": "121Sb"}, "method": {"name": "r²SCAN+rVV10", "program": "dft", "known_error": "In our tests its isomer shifts missed 16 measured ones by 0.5 mm/s on average, and its quadrupole couplings missed 83 measured ones of various elements, three of them Sb's, by 10% in the median."}, "notes": ["The parameters are for atoms at rest. Velocities are for the γ ray of 37.13 keV. The coupling is eQVzz, for the ground level's tabulated quadrupole moment Q of −543 mb (Stone, IAEA, INDC(NDS)-0833, 2021). A site's number counts its element's sites in the structure's order.", "The isomer shift is against InSb, from the density at the nucleus by a straight line that is fitted to the measured shifts of 16 sites. In our tests that line put InSb itself at +0.47 mm/s, and not at zero. How well it ranks similar crystals hasn't been tested.", "Spin–orbit coupling is left out, which can move the gradients at and beside Sb. In our tests it moved some heavy elements' by next to nothing, and Bi's in Bi₂Se₃ by over half.", "Where the asymmetry is near 1, the signs and Vzz's axis say little.", "The remaining notes are on the crystal's structure and ground state.", "Without spin–orbit coupling, a narrow gap in r²SCAN+rVV10 of a compound of Sb, Te, Hg or Tl can be too wide as well as too narrow."], "values": {"sites": {"Sb1": {"isomer_shift_mm_per_s": 0.96, "quadrupole_coupling_mm_per_s": -7.92, "Vzz_1e21_V_per_m2": 18.1, "asymmetry": 0.3, "Vzz_axis": "at 23° to its shortest bond (to Al)"}, "Sb2": {"isomer_shift_mm_per_s": 1.12, "quadrupole_coupling_mm_per_s": -6.16, "Vzz_1e21_V_per_m2": 14.1, "asymmetry": 0.63, "Vzz_axis": "towards a neighbouring Al"}, "Sb3": {"isomer_shift_mm_per_s": -0.27, "quadrupole_coupling_mm_per_s": -21.28, "Vzz_1e21_V_per_m2": 48.5, "asymmetry": 0.07, "Vzz_axis": "towards a neighbouring Sb"}, "Sb4": {"isomer_shift_mm_per_s": 0.69, "quadrupole_coupling_mm_per_s": -9.68, "Vzz_1e21_V_per_m2": 22.1, "asymmetry": 0.65, "Vzz_axis": "along c"}, "Sb5": {"isomer_shift_mm_per_s": 1.13, "quadrupole_coupling_mm_per_s": 7.55, "Vzz_1e21_V_per_m2": -17.2, "asymmetry": 0.88, "Vzz_axis": "at 80° to its shortest bond (to Al)"}}, "mean_isomer_shift_mm_per_s": 0.79}, "structure": {"cell": {"a": 12.142, "b": 10.366, "c": 13.404}, "sites": [["Sr", "4c", 0.1618, 0.25, 0.1862], ["Sr", "8d", 0.0804, 0.0257, 0.763], ["Sr", "8d", 0.1688, 0.0212, 0.4648], ["Al", "4c", 0.3114, 0.25, 0.799], ["Al", "4c", 0.4216, 0.25, 0.5665], ["Sb", "4c", 0.1491, 0.25, 0.9359], ["Sb", "4c", 0.3549, 0.25, 0.3779], ["Sb", "4c", 0.4542, 0.25, 0.1213], ["Sb", "4c", 0.5018, 0.25, 0.9095], ["Sb", "8d", 0.1731, 0.5557, 0.1703]], "relaxed_in": "r²SCAN+rVV10", "starting_structure": "a calculated one from the Materials Project"}, "ground_state": {"method": "r²SCAN+rVV10", "program": "dft", "energy_above_hull_meV_per_atom": 0, "magnetic_order": "none"}, "notes_on_the_results": {"notes": ["By Löwdin's projections, Sb1's valence shell holds 1.47 s and 3.83 p electrons, of which the p orbital along the axis of Vzz holds 1.08 electrons, and the two across it 1.37 each on average; Sb3's valence shell holds 1.58 s and 3.68 p electrons, of which the p orbital along the axis of Vzz holds 0.86 electrons, and the two across it 1.41 each on average; Sb4's valence shell holds 1.50 s and 3.74 p electrons, of which the p orbital along the axis of Vzz holds 1.06 electrons, and the two across it 1.34 each on average. These counts move charge from anions to cations, so they compare only between sites with like neighbours, and to about 0.03 electron. In our tests such counts followed large changes of a gradient, but not always those of about 10%. In a few test crystals an s electron was worth about −19 mm/s of shift, and a p electron +1."]}, "run_times": {"this_property": ["r²SCAN+rVV10 single point with electric field gradients (52 atoms, 24 k-points): 56 s on 16 vCPUs (AMD EPYC).", "r²SCAN+rVV10 single point (52 atoms, 24 k-points): 1.7 min on 16 vCPUs (AMD EPYC).", "Together these used 42 vCPU-minutes."]}}